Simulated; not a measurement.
{"title": "Diffusion of Si through RuAl, by Al vacancies", "series": ["Guests in RuAl, on the Al site", "Si in intermetallic compounds, on a host atom's site"], "method": "Plane-wave PAW DFT in our DFT code, in a neutral periodic cell of the ideal crystal, of fixed size, at 0 K, with no zero-point energy or spin–orbit coupling. The learned potential PET-MAD-S 1.6 proposed starting structures, and gives none of the values. r²SCAN relaxed them with quicker settings: a 2×2×2 k-mesh, a smearing of 0.2 eV, coarser grids, larger cores for a host's late metals, and plane waves that fade out around 390 eV. r²SCAN's energies are single points at those structures, on a 5×5×5 mesh (interpolated from a coarser one) with that cutoff at 450 eV and a search for lower electronic and magnetic states, and are extrapolated from a smearing of 0.1 eV to none. PBEsol, RPBE and optB86b-vdW gave single points on the coarse mesh, with spin only where r²SCAN has moments and with those structures stretched to each one's own lattice, and take r²SCAN's correction for the mesh.", "search": "The potential found 10 forms and tried 57 paths between them. r²SCAN then made 19 relaxations, screened the saddles that could matter by single points, and made 7 climbing-image elastic bands, from bent starts. No saddle's vibrations were calculated. The search allows one vacancy, within 5.4 Å of the guest, and at most one host atom on a wrong site, so it leaves out clusters of vacancies. This is diffusion through the perfect lattice, while in a real film grain boundaries are often much faster.", "definitions": "The migration barrier is the highest saddle of the lowest path found on which the guest can travel without end, over the defect's lowest form. The pair has to travel as a whole, so the vacancy must also get round the guest, or leave it and come back. A binding energy is positive where the two attract. The activation energies are the highest saddle over the lone guest on its site, with and without the cost of making the vacancy, and hold at low temperature while few guests are paired. But where a vacancy costs less than the binding energy, most guests on these sites are paired in equilibrium, so the one with equilibrium vacancies counts from the pair, and equals the migration barrier. Clusters aren't allowed for. A guest that prefers another sort of site has to pay that difference too. A removed host atom goes to a reservoir at either of two limits. Each is where the host meets that pure element (hexagonal close-packed Ru; face-centred cubic Al) or, if that comes first, where the other element's vacancies cost nothing. Each method has its own limits, which are named as in r²SCAN. These are outer bounds, which ignore antisites, the host's other compounds and any that the guest would form. A relaxation volume is by how much the defect would swell a free crystal, and directions are on the conventional cell's three axes.", "known_errors": "Against measurements, the main method's activation energies with equilibrium vacancies, taken at a pure element's chemical potential or midway between the two and not at these records' narrower limits, were 51% off on average (2.25 eV, and at worst 101% too high, for Mo in MoSi₂) for 10 cases in TiC, ZrC, NbC, NiAl, MoSi₂, TiSi₂, CoSi₂ and TiN, and 9 were too high. That misses our mark for the values. The other functionals erred alike. The cell's size and the search's limits explain a part. The rest, which wasn't tested, is probably that real samples are off stoichiometry, and diffuse by clusters of defects or along boundaries. So diffusion in a real film may be many decades faster. The barrier wasn't checked apart from the other terms. In tests, a final mesh 1.6 times as dense moved 9 barriers by 0.01 eV on average (0.4% of their size, and 0.03 eV at most), and 21 vacancies' formation energies by 0.03 eV on average (1.4% of their size, and 0.13 eV at most). Cells of twice the size moved 14 barriers by 0.09 eV on average (3.0% of their size, and 0.39 eV at most), and 12 vacancies' formation energies by 0.07 eV on average (2.3% of their size, and 0.29 eV at most). VASP in our DFT code's place moved 7 barriers by 0.01 eV on average (0.3% of their size, and 0.02 eV at most), and 4 vacancies' formation energies by 0.01 eV on average (0.3% of their size, and 0.02 eV at most). The search can miss a lower path or form. Of 53 routes that a test searched again, twice as hard and with other potentials, 4 ended with a saddle or a resting form over 0.1 eV lower, and 2 with one that much higher, by up to 23% of the barrier. Binding energies are less sure in proportion. The denser mesh moved 7 of them by 0.03 eV on average (9% of their size, and 0.06 eV at most), and the larger cells moved 10 by 0.04 eV (10%, and 0.14 eV at most).", "doubts": ["Some of these results are doubtful; see the notes after them."], "host": {"name": "RuAl", "structure": "CsCl type", "space_group": "Pm-3m (221)", "r²SCAN lattice constants, Å": [2.983, 2.983, 2.983], "r²SCAN bulk modulus, GPa": 220, "supercell": "108 sites, at least 12.66 Å from their images", "formation energy, eV per atom": {"r²SCAN": -0.71, "PBEsol": -0.63, "RPBE": -0.63, "optB86b-vdW": -0.63}, "r²SCAN mean Bader charges, e": {"Ru": -2.12, "Al": 2.12}, "r²SCAN chemical potentials, in eV from the pure elements'": {"Ru-rich": {"Ru": 0.0, "Al": -1.42}, "Al-rich": {"Ru": -1.42, "Al": 0.0}}}, "values": {"migration barrier, eV": {"r²SCAN": 3.27, "PBEsol": 3.15, "RPBE": 2.85, "optB86b-vdW": 2.93}, "vacancy's formation energy, eV": {"against pure Al": {"r²SCAN": 3.77, "PBEsol": 3.79, "RPBE": 3.54, "optB86b-vdW": 3.7}, "Ru-rich": {"r²SCAN": 2.35, "PBEsol": 2.54, "RPBE": 2.27, "optB86b-vdW": 2.45}, "Al-rich": {"r²SCAN": 3.77, "PBEsol": 3.79, "RPBE": 3.54, "optB86b-vdW": 3.7}}, "activation energy with equilibrium vacancies, eV": {"Ru-rich": {"r²SCAN": 5.61, "PBEsol": 5.68, "RPBE": 5.1, "optB86b-vdW": 5.36}, "Al-rich": {"r²SCAN": 7.03, "PBEsol": 6.93, "RPBE": 6.37, "optB86b-vdW": 6.62}}, "the lone vacancy": "It rebuilds itself, which gains 0.94 eV in r²SCAN with the quicker settings. Empty or shared site: Ru. An atom of Ru stands on a site of Al.", "binding energy of the lowest pair, eV": {"r²SCAN": 0.01, "PBEsol": 0.01, "RPBE": 0.02, "optB86b-vdW": 0.01}, "activation energy at a fixed concentration of vacancies, eV": {"r²SCAN": 3.26, "PBEsol": 3.14, "RPBE": 2.83, "optB86b-vdW": 2.92}, "the path's highest hop that moves the guest": {"in which": "the guest moves 3.07 Å", "its top over the lowest pair, eV": {"r²SCAN": 2.86, "PBEsol": 2.83, "RPBE": 2.48, "optB86b-vdW": 2.58}}, "directions": "That barrier is for travel in all three dimensions.", "agreement": "r²SCAN, PBEsol, RPBE and optB86b-vdW put the migration barrier from 2.85 to 3.27 eV, a spread of 13% of r²SCAN's value."}, "rates": {"about": "Each is log₁₀ of a rate in s⁻¹, as ν exp(−E/kT) with that functional's energy. ν is 6.9 THz, the frequency in a sine-shaped well of the limiting hop's r²SCAN height, length and mass. That leaves out the entropy and the number of equivalent hops, which can add two or more decades, and an error of 0.1 eV is 0.75 decades at 400 °C.", "one pair's passages over the highest saddle": {"100 °C": {"r²SCAN": -31.3, "PBEsol": -29.7, "RPBE": -25.6, "optB86b-vdW": -26.7}, "400 °C": {"r²SCAN": -11.6, "PBEsol": -10.8, "RPBE": -8.5, "optB86b-vdW": -9.1}, "800 °C": {"r²SCAN": -2.5, "PBEsol": -2.0, "RPBE": -0.5, "optB86b-vdW": -0.9}}}, "the lowest form, in r²SCAN": {"form": "The guest is on a site of Al, 0.02 Å from its centre. Empty or shared site: Ru (5.0 Å from the guest). An atom of Ru (3.2 Å from the guest) stands on a site of Al.", "guest's nearest atoms' distances, Å": {"Ru": [2.49, 2.5, 2.51, 2.52, 2.52, 2.53, 2.55, 2.55, 3.19], "Al": [3.0, 3.0, 3.01, 3.03, 3.03]}, "guest's Bader charge, e": 0.6, "guest's Bader volume, Å³": 10.5, "guest's moment, μB": 0.01, "relaxation volume, Å³": -3.0, "atoms around the guest (x y z from it, Å)": "Ru -1.55 1.37 -1.38; Ru 1.42 1.45 -1.46; Ru 1.44 1.45 1.47; Ru 1.43 -1.46 1.46; Ru 1.44 -1.47 -1.46; Ru -1.49 -1.45 1.45; Ru -1.48 1.46 1.48; Ru -1.47 -1.48 -1.46; Al 3.00 -0.01 0.00; Al -0.03 3.00 0.01; Al -0.02 -0.01 -3.01; Al -0.01 0.00 3.03; Al -0.01 -3.03 0.00; Ru -3.18 -0.17 0.16"}, "the highest saddle, in r²SCAN": {"on a hop in which": "an atom of Al moves 3.08 Å", "that atom's nearest atoms' distances, Å": {"Ru": [2.32, 2.32, 2.33, 2.33]}, "guest's nearest atoms' distances, Å": {"Ru": [2.5, 2.5, 2.51, 2.52, 2.52, 2.52, 2.54, 2.54], "Al": [2.96, 2.97, 3.04, 3.06, 3.06]}, "guest's Bader charge, e": 0.57, "guest's Bader volume, Å³": 10.7, "guest's moment, μB": 0.0, "relaxation volume, Å³": -0.9, "atoms around the guest (x y z from it, Å)": "Ru -1.42 1.48 1.44; Ru -1.42 -1.48 1.44; Ru 1.57 -1.37 -1.41; Ru 1.57 1.38 -1.41; Ru -1.40 -1.46 -1.50; Ru -1.41 1.46 -1.50; Ru 1.37 -1.59 1.43; Ru 1.37 1.59 1.43; Al -2.96 0.00 -0.03; Al 0.03 0.00 2.97; Al 0.07 0.00 -3.04; Al 0.02 -3.06 -0.09; Al 0.02 3.06 -0.09; Al 3.07 0.01 1.43"}, "path": {"about": "Energies here are r²SCAN's with the quicker settings, over form A, which is the lowest with the final ones. These hops can be repeated without end, and each round advances the guest by 1.72 Å along [1 1 1] on average.", "forms": {"A": {"energy, eV": 0.0, "form": "The guest is on a site of Al, 0.02 Å from its centre. Empty or shared site: Ru (5.0 Å from the guest). An atom of Ru (3.2 Å from the guest) stands on a site of Al."}, "B": {"energy, eV": 0.75, "form": "The guest is on a site of Al, 0.04 Å from its centre. Empty site: Al (3.0 Å from the guest)."}, "C": {"energy, eV": 0.98, "form": "The guest is on a site of Al, 0.04 Å from its centre. Empty site: Al (4.3 Å from the guest)."}}, "hops": [{"from": "A", "to": "B", "in which": "an atom of Ru moves 2.2 Å", "top, eV": 1.38}, {"from": "B", "to": "C", "in which": "an atom of Al moves 3.08 Å", "top, eV": 3.27}, {"from": "C", "to": "B", "in which": "an atom of Al moves 3.08 Å", "top, eV": 3.27}, {"from": "B", "to": "B", "in which": "the guest moves 3.07 Å", "top, eV": 2.94}, {"from": "B", "to": "A", "in which": "an atom of Ru moves 2.2 Å", "top, eV": 1.38}]}, "notes_on_the_results": {"doubts": ["The final run for the lowest pair fell 0.06 eV into another electronic or magnetic state, and the atoms weren't relaxed again.", "A host atom's hop limits the path, and atoms can take wrong sites well under its top. Cycles with two host atoms on wrong sites weren't tried, so the barrier is an upper bound.", "The final run for the lone vacancy fell 0.07 eV into another electronic or magnetic state, and the atoms weren't relaxed again."]}, "run_times": ["r²SCAN relaxation of the perfect supercell, in our DFT code (108 atoms): 33 s on 16 vCPUs (AMD EPYC).", "r²SCAN single points at the full cutoff, on the fine mesh with a search for lower electronic states, and on the coarse mesh, in our DFT code, 7 runs (107 to 108 atoms): 963 to 2,905 s each on 16 vCPUs (AMD EPYC).", "single points in PBEsol, RPBE, optB86b-vdW, in our DFT code, 4 runs (107 to 108 atoms): 70 to 3,906 s each on 8 vCPUs (AMD EPYC, Intel Xeon).", "relaxations of a reference crystal or molecule in each functional, in our DFT code, 8 runs (2 to 8 atoms): 5 to 14 s each on 8 vCPUs (AMD EPYC).", "a search for forms and paths with the learned potential PET-MAD-S 1.6, which only proposes structures (107 atoms): 861 s on 8 vCPUs (Intel Xeon).", "a stretch of the search for the lowest path, which is many r²SCAN relaxations and elastic bands, in our DFT code (107 atoms): 2,103 s on 16 vCPUs (AMD EPYC).", "a search for single sites' forms with the learned potential PET-MAD-S 1.6, which only proposes structures, 2 runs (107 to 108 atoms): 96 to 123 s each on 4 vCPUs (AMD EPYC, Intel Xeon).", "r²SCAN relaxations of one site, in our DFT code, 2 runs (107 to 108 atoms): 53 to 65 s each on 8 vCPUs (AMD EPYC)."]}